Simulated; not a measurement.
{"formula": "Tl3Cu3Ta2S8", "space_group": "C2", "property": "effective masses", "method": {"name": "r²SCAN+rVV10 without spin–orbit coupling or phonons, as the bare bands' conductivity masses, averaged over each edge's carriers at 300 K", "program": "The DFT code and BoltzTraP2 26.3.1", "known_error": "Without spin–orbit coupling, masses in compounds of Tl, Pb, Bi, Po or At can be far off, and in our tests on two lead chalcogenides were about four times the measured ones or more."}, "notes": ["A carrier's mass is the harmonic mean over directions.", "The distance to the next band is the least at one k-point, among the states within 0.1 eV of the edge.", "Spin–orbit coupling on its heavy atoms can change the masses markedly.", "Coordinates of k are in the reciprocal axes of the conventional cell.", "The remaining notes are on the crystal's structure and ground state.", "r²SCAN+rVV10 puts Cu's and Ag's filled d levels too high, so such a compound's gap is typically 0.6 to 1.1 eV too narrow, and can close.", "With spin–orbit coupling a gap in r²SCAN+rVV10 is usually too narrow, so it needn't be nearer the real one than the gap without."], "structure": {"cell": {"a": 19.234, "b": 5.514, "c": 7.237, "beta": 96.31}, "sites": [["Tl", "2a", 0, 0, 0], ["Tl", "4c", 0.1785, 0.5091, 0.2071], ["Cu", "2b", 0, 0.747, 0.5], ["Cu", "4c", 0.1263, 0.2452, 0.6808], ["Ta", "4c", 0.1317, 0.7449, 0.6911], ["S", "4c", 0.0383, 0.5094, 0.7564], ["S", "4c", 0.0945, 0.9798, 0.436], ["S", "4c", 0.1663, 1.0016, 0.9319], ["S", "4c", 0.2191, 0.4918, 0.6293]], "relaxed_in": "r²SCAN+rVV10", "starting_structure": "a calculated one from the Materials Project"}, "values": {"electron_mass_mₑ": 0.97, "electron_masses_by_direction_mₑ": {"at 15° from [10−1]": 0.69, "along b": 0.97, "at 34° from the normal to the ab plane": 1.6}, "electron_density_of_states_mass_mₑ": 1.0, "effective_density_of_conduction_states_at_300_K_per_cm3": 2.5e+19, "conduction_bottom_at": "Γ", "distance_to_the_next_conduction_band_eV": 0.0, "hole_mass_mₑ": 1.9, "hole_masses_by_direction_mₑ": {"along b": 0.97, "at 19° from the normal to the bc plane": 3.2, "at 19° from c": 4.2}, "hole_density_of_states_mass_mₑ": 2.7, "effective_density_of_valence_states_at_300_K_per_cm3": 1.1e+20, "valence_top_at": "zone-boundary point k = (0.5, 0.5, 0)", "distance_to_the_next_valence_band_eV": 0.07}, "ground_state": {"method": "r²SCAN+rVV10", "program": "dft", "energy_above_hull_meV_per_atom": 0, "magnetic_order": "none"}, "run_times": {"this_property": ["r²SCAN+rVV10 single point with band energies, 5 runs (16 atoms, 30 k-points): from 9 s (bands at 50 k-points) to 53 s (bands at 320 k-points) on 16 vCPUs (AMD EPYC), summing to 3.1 min.", "r²SCAN+rVV10 single point with band energies (16 atoms, 30 k-points, bands at 10 k-points): 21 s on 4 vCPUs (AMD EPYC).", "BoltzTraP2, band interpolation and Boltzmann transport (16 atoms, 8 bands, 572 irreducible k-points): 25 s on 4 vCPUs (AMD EPYC).", "Together these used 53 vCPU-minutes."]}}